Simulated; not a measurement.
{"formula": "Ti5TaRu4", "space_group": "P4/mmm", "property": "Mössbauer parameters", "of": {"nucleus": "99Ru"}, "method": {"name": "r²SCAN", "program": "dft", "known_error": "In our tests its isomer shifts missed 11 measured ones by 0.06 mm/s on average, of a range of 1.9."}, "notes": ["The parameters are for atoms at rest. Velocities are for the γ ray of 89.4 keV. The coupling is eQVzz, for the excited level's tabulated quadrupole moment Q of +231 mb (Stone, IAEA, INDC(NDS)-0833, 2021). A site's number counts its element's sites in the structure's order.", "The isomer shift is against Ru metal, from the density at the nucleus by a straight line that is fitted to the measured shifts of 11 sites. Four of those are complex ions, which we calculated in salts of our own choice. We haven't compared this nucleus's calculated couplings with measured ones.", "Spin–orbit coupling is left out, which can move the gradients at and beside Ta. In our tests it moved some heavy elements' by next to nothing, and Bi's in Bi₂Se₃ by over half."], "structure": {"cell": {"a": 3.07, "c": 15.913}, "sites": [["Ti", "1a", 0, 0, 0], ["Ti", "2g", 0, 0, 0.1928], ["Ti", "2g", 0, 0, 0.3843], ["Ta", "1d", 0.5, 0.5, 0.5], ["Ru", "2h", 0.5, 0.5, 0.0963], ["Ru", "2h", 0.5, 0.5, 0.289]], "relaxed_in": "r²SCAN", "starting_structure": "a calculated one from the Alexandria database"}, "values": {"sites": {"Ru1": {"isomer_shift_mm_per_s": 0.03, "quadrupole_coupling_mm_per_s": -0.03, "Vzz_1e21_V_per_m2": -0.32, "asymmetry": 0, "Vzz_axis": "along c"}, "Ru2": {"isomer_shift_mm_per_s": 0.04, "quadrupole_coupling_mm_per_s": -0.05, "Vzz_1e21_V_per_m2": -0.65, "asymmetry": 0, "Vzz_axis": "along c"}}, "mean_isomer_shift_mm_per_s": 0.04}, "ground_state": {"method": "r²SCAN", "program": "dft", "energy_above_hull_meV_per_atom": 16, "magnetic_order": "none"}, "notes_on_the_results": {"notes": ["By Löwdin's projections, Ru1's d orbitals hold 7.43 electrons, and dxy + dx²−y² − (dxz + dyz)/2 − dz² is −0.01, with z along the axis of Vzz; Ru2's d orbitals hold 7.43 electrons, and dxy + dx²−y² − (dxz + dyz)/2 − dz² is −0.01, with z along the axis of Vzz. These counts move charge from anions to cations, so they compare only between sites with like neighbours, and to about 0.03 electron. A positive imbalance makes Vzz more positive, but uneven p orbitals, which aren't counted, often outweigh it."]}, "run_times": {"this_property": ["r²SCAN single point with electric field gradients, 2 runs (10 atoms): 13 s (1,350 k-points) and 22 s (2,646 k-points) on 16 vCPUs (AMD EPYC).", "r²SCAN single point (10 atoms, 576 k-points): 24 s on 4 vCPUs (AMD EPYC).", "Together these used 11 vCPU-minutes."]}}